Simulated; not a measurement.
{"formula": "Sr2AgGa2", "space_group": "Amm2", "property": "electric field gradients and quadrupole couplings", "method": {"name": "r²SCAN", "program": "dft", "known_error": "In our tests on 74 crystals, 83 quadrupole couplings of various elements lay typically 10% from the measured ones, and within 25% four times in five, though small ones can be far off."}, "notes": ["The gradients are for atoms at rest. Vzz is the tensor's principal value of largest size. A coupling is the size of eQVzz/h, for the isotope's tabulated quadrupole moment Q (Stone, IAEA, INDC(NDS)-0833, 2021). A site's number counts its element's sites in the structure's order."], "caution": "Some of these results are doubtful; see the notes after them.", "values": {"sites": {"Sr1": {"Vzz_1e21_V_per_m2": 3.39, "asymmetry": 0.45, "isotope": "87Sr", "quadrupole_coupling_size_MHz": 25.0, "highest_NQR_line_MHz": 4.1}, "Sr2": {"Vzz_1e21_V_per_m2": 5.17, "asymmetry": 0.01, "isotope": "87Sr", "quadrupole_coupling_size_MHz": 38.1, "highest_NQR_line_MHz": 6.35}, "Ag": {"Vzz_1e21_V_per_m2": 15.1, "asymmetry": 0.09}, "Ga1": {"Vzz_1e21_V_per_m2": 6.98, "asymmetry": 0.52, "Vzz_axis": "along a", "isotope": "69Ga", "quadrupole_coupling_size_MHz": 28.8, "highest_NQR_line_MHz": 15.1}, "Ga2": {"Vzz_1e21_V_per_m2": 6.82, "asymmetry": 0.21, "Vzz_axis": "along a", "isotope": "69Ga", "quadrupole_coupling_size_MHz": 28.2, "highest_NQR_line_MHz": 14.2}}}, "structure": {"cell": {"a": 4.011, "b": 4.665, "c": 14.269}, "sites": [["Sr", "2a", 0, 0, 0], ["Sr", "2a", 0, 0, 0.2441], ["Ag", "2b", 0.5, 0, 0.4249], ["Ga", "2b", 0.5, 0, 0.6257], ["Ga", "2b", 0.5, 0, 0.8177]], "relaxed_in": "r²SCAN", "starting_structure": "a calculated one from the Alexandria database"}, "ground_state": {"method": "r²SCAN", "program": "dft", "energy_above_hull_meV_per_atom": 123, "magnetic_order": "none"}, "notes_on_the_results": {"notes": ["By Löwdin's projections, Ga1's p orbital along the axis of Vzz holds 0.64 electrons, and the two across it 0.81 each on average; Ga2's p orbital along the axis of Vzz holds 0.67 electrons, and the two across it 0.83 each on average. These counts move charge from anions to cations, so they compare only between sites with like neighbours, and to about 0.03 electron. In our tests an imbalance of under 0.2 electron followed the gradient poorly.", "At Sr1, Sr2 and Ag, a coarser mesh of k-points may change the gradient by up to a quarter, or by 0.04 × 10²¹ V/m² where it is small."]}, "run_times": {"this_property": ["r²SCAN single point with electric field gradients (5 atoms, 3,000 k-points): 38 s on 16 vCPUs (Intel Xeon).", "r²SCAN single point with electric field gradients (5 atoms, 1,536 k-points): 68 s on 4 vCPUs (Intel Xeon).", "r²SCAN single point (5 atoms, 648 k-points): 15 s on 4 vCPUs (AMD EPYC).", "Together these used 16 vCPU-minutes."]}}